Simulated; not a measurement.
{"title": "Selective deposition: MoOCl₄ [tetrachlorooxomolybdenum] on a layer of the inhibitor SiMe₂(NMe₂)₂ [bis(dimethylamino)dimethylsilane] on bare W(110)", "layer": {"each_molecule_binds_by": "SiMe₂(NMe₂)₂ → SiC₄H₁₂N* + C₂H₆N*", "molecules_in_the_full_cell": 2, "molecules_per_nm2": 1.3, "note": "The layer is taken as given here, whether or not it would form and last at a process's temperature."}, "notation": "A star marks what is bound to the surface, and an inhibitor's group is written as its formula in square brackets.", "series": [{"series": "Selective deposition: MoOCl₄ [tetrachlorooxomolybdenum] on a layer of SiMe₂(NMe₂)₂ [bis(dimethylamino)dimethylsilane] on each surface", "what_changes": "the surface"}, {"series": "Selective deposition: each precursor on a layer of SiMe₂(NMe₂)₂ [bis(dimethylamino)dimethylsilane] on bare W(110)", "what_changes": "the precursor"}, {"series": "Selective deposition: MoOCl₄ [tetrachlorooxomolybdenum] on a layer of each inhibitor on bare W(110)", "what_changes": "the inhibitor"}], "method": {"slab": "The slab was cut from the bulk crystal, with 4 atomic layers. The lowest 2 are held at the bulk's places. Its pattern was then repeated in a wider cell. Learned potentials proposed the layer's packing. For this record DFT relaxed all but the 42 held atoms of the slab's 138 (W₈₄Si₂C₁₂H₃₆N₄), in a periodic cell of 12.94 by 12.94 Å at 118° (1.48 nm²) that is 27.5 Å high. Those atoms and that height are the full layer's.", "dft": "Plane-wave PAW DFT, with a cutoff of 540 eV (around which the plane waves fade out), a 2×2 mesh of k-points shifted from Γ by 0.5 and 0.5 of a step, Gaussian smearing of 0.2 eV and a dipole correction. Each gas is one molecule in a box, at the same cutoff. Structures were converged on r²SCAN+rVV10's own forces, to 0.05 eV/Å, or at worst 0.1, unless a doubt says otherwise, by our optimiser, in which a learned potential only chooses the next point. Each energy is then a single point with a search for lower electronic states, magnetic ones included. The values in optB88-vdW and rev-vdW-DF2 are such single points on r²SCAN+rVV10's structures, and not those methods' own minima or saddles.", "search": "The structures were proposed by the potential PET-MAD (PET-MAD-S 1.6, learned from r²SCAN without spin), with D3(BJ) added. For binding, the whole precursor was dropped on the layer from up to 32 starts, and the lowest were briefly annealed with the layer. A reaction's own start counts as bound too, unless the potential's way in to it has a hump that would hinder it. A lower start behind such a hump is noted, or listed as a reaction if it binds by over 1.8 eV. Each search's energies count from the lowest, in DFT, of a few forms of the layer alone, among them any lower one that it had itself made. These reactions were searched, unless a note says otherwise: the sort that is fastest on the clean face and up to two others, at the roomiest places that the layer leaves, and the likeliest of a few sorts of attack on the inhibitor. For each, the precursor was lowered into the layer from up to 32 starts, held with its bonds half made, and annealed. The lowest structures were climbed to saddles, or scanned along those bonds. Where the top was low, the precursor was also drawn back out by stages, to look for a higher point on its way in. DFT then converged the best path's top and its products, but didn't follow the path between them. A saddle has a negative curvature in DFT along the reacting bonds, and may have soft unstable motions besides. Where none was reached, the top is a structure that springs held, without the springs' energy, which can lie above or below the true saddle. Where the way in has a top too, the values are for the one whose free energy at 500 K is estimated to be higher, and each rate takes whichever is higher by its own method and temperature. A second learned potential also annealed some of the best structures, and its structure is used where DFT found that clearly lower. A lower pose or path, or another reaction altogether, may exist.", "warnings": "The optimiser's points go through the program's interface for dynamics, which can warn of a trajectory's energy whenever the search jumps to an unrelated structure. A real change of electronic state at a given structure shows against its single point, and is then listed as a doubt.", "states": "All of these are r²SCAN+rVV10's, unless a key names another method. An atom's number is its place in the cell, and a bonded neighbour is any atom within about 1.3 times the sum of the covalent radii, which at a saddle can be a mere contact. Energies count from the surface before the step, with any arriving gas far away. Atoms' moments are Hirshfeld's. The dipole is the whole cell's, and is positive where its positive end is on top. The room above a site is the mean distance to the inhibitors' nearest heavy atom from points 1.5, 3 and 4.5 Å above it, each counted up to 6 Å. Positions are those of the precursor and the atoms that hold it, with the vacuum along +z.", "rates": "Rates are by transition-state theory, from each named method's energies on r²SCAN+rVV10's structures, with a value for each temperature. The spread is the range of the methods' logarithms. rev-vdW-DF2 and optB88-vdW are close kin, so their agreement shows little. Gases are ideal, with their translation, rigid rotation, symmetry number and spin. Vibrations from the clean face are r²SCAN+rVV10's harmonic ones for the same sort of state without the inhibitor, so they leave out any entropy that crowding takes. Estimated vibrations come from a rule of ours, which turns a gas's rigid motions into soft vibrations and is fitted to calculated ones, so their prefactors are only typical ones. On 919 calculated states, most of them outside that fit, it misses the free energy's thermal part by 12% on average (about 13-fold in a rate at 280 °C), and by far more with bulky ligands, so it's shifted to match a like calculated state where there is one. Every site is taken to cover 0.2 nm², to match the calculated one, to ignore its neighbours and to trap each molecule that strikes it while it's empty. Desorption follows from that by detailed balance. “At once” marks a constant over kT/h, about 10¹³ s⁻¹, where this theory fails and no spread is given. A reaction's rate is how fast an unreacted site is converted for good, if that were its only reaction. A product can fall back until its by-product leaves, or until a further step uses it up, which is assumed to take a second. Only the time that a site spends unreacted is counted, so a rate can exceed that step's. A reaction with no barrier, whose product lies below the bound molecule, is taken straight from the gas, with no wait as that molecule, so its rate is an upper limit. The rate includes the wait for a molecule, so it can't exceed the collisions, and methods that all reach that limit may still differ on the barrier. Tunnelling, other conformers and a weakly bound molecule's free gliding are left out, so the spread isn't the whole error. These are single steps on an ideal face, and not rates of growth."}, "known_errors": ["This method's transition states missed our check against measurements: r²SCAN+rVV10 put 18 of 19, mostly of small molecules on silicon and metals, lower against the gas than experiments do, and was off by 0.38 eV on average (76% of their mean size, or 3.7 decades in a rate at 250 °C), and rev-vdW-DF2 by 0.30 eV (59%). A second check judged r²SCAN+rVV10's mean errors by pass marks that we fixed beforehand. Its measurements are mostly of small molecules, and its desorptions mostly of weakly bound ones, near 200 K. The 55 free-energy barriers to desorption from metals were 22% off, mostly too high, which passes, but is no better than guessing one value for all (rev-vdW-DF2 was 30% off, mostly too low, and misses). Without Au and Ag r²SCAN+rVV10's error is 32%, which would miss. The 31 on bare oxides and graphite were 18% off, which passes (rev-vdW-DF2 was 29% off, and misses). The 20 prefactors of desorption were 1.5 decades off, mostly too high, which only just passes, but is no better than guessing one value for all. The 16 free-energy barriers to a first reaction on metals were 26% off, mostly too low, which misses (rev-vdW-DF2 was 26% off, mostly too low, and misses). The 14 free-energy barriers to a layer's decomposition on metals were 51% off, mostly too high, which misses, and is no better than guessing one value for all (rev-vdW-DF2 was 50% off, and misses). The worst was four times too high, in a perfect layer that left its fragments no free site, and 3 more layers gave no value. The 10 chances that a precursor reacts at a collision were 4.2 decades off, too high in 8, which misses, and is no better than guessing one value for all (rev-vdW-DF2 was 4.0 decades off, too high in 8, and misses). About half of those references are our estimates from the dose that saturates a face, whereas the calculation is for its best site. The 12 chances that H₂ or CH₄ reacts at a collision with a metal were 1.6 decades off, too high in 12, which passes (rev-vdW-DF2 was 1.0 decades off, too high in 10, and passes). The 43 full layers' densities were 27% off, which misses. On metals the outcome was right for 42 of 43 molecules that react on heating, and 18 of 27 that leave whole, which misses. Another 5 of its slowest cases hadn't ended. No rate was checked for a precursor of Mo, Ru or Hf, on a native oxide, or for any precursor on a layer.", "The layer is one packing in a small periodic cell, on an ideal slab, and a missing molecule repeats in every cell. A real layer has a range of gaps, and boundaries and dirt, and can spread aside to make room. A co-reactant can also change it, as by hydrolysing a silane's remaining ligands. So these numbers don't say whether a real film grows. No barrier in a layer has been checked against a measurement.", "Forty cases on layers were searched again, from another seed and with twice the effort. In r²SCAN+rVV10, 76 bound states moved by 0.06 eV on average (5% of the binding), and three were lower by 0.2 to 0.9 eV. 126 reactions' tops moved by 0.15 eV (13% of their mean distance from the gas's level): 12 were lower by 0.2 to 1.3 eV, and 14 higher by 0.2 to 1.0. So the fastest rate at 250 °C moved over a hundredfold on 17 of 75 faces. Both searches share their potentials and their rules for sites, and can miss the same path.", "Outside the rates, energies are electronic ones, extrapolated to no smearing, with no zero-point, thermal or entropy terms and no spin–orbit coupling. They hold for this slab and coverage, and the slab's size wasn't varied for this case.", "These are calculated steps on ideal slabs, and no forecast of whether or where a film grows, even where the methods agree. A rule that we built on such steps called 22 of 50 published cases of selective deposition rightly (44%), where always saying “no selectivity” gets 25."], "on_the_full_layer": {"the_layer_alone": {"room_above_the_roomiest_site_Å": 2.9, "work_function_eV": 3.09, "dipole_e_Å": 1.61}, "binding": {"notes_on_the_results": {"doubts": ["No sound bound state of the whole precursor was found, but a pose reacted as DFT relaxed it."]}}, "reactions": [{"sort": "scission of its Mo–Cl bond", "equation": "MoOCl₄ → MoOCl₃* + Cl*, where the product has changes beyond this equation (1 more Cl parted from the Mo and 1 Si–O bond formed with an inhibitor's Si)"}, {"sort": "the reaction of a pose as DFT relaxed it", "equation": "MoOCl₄ → its products* (Mo–Cl parted)", "outcome": "A pose that the learned potential had reached from the gas, with springs keeping the precursor whole, reacted as DFT relaxed it. No barrier before that pose was searched for.", "doubts": ["Some of these results are doubtful; see the notes after them."], "values": [{"quantity": "reaction energy with all the products on the surface, from the layer and the gas apart", "eV": {"r²SCAN+rVV10": -4.8, "optB88-vdW": -4.27, "rev-vdW-DF2": -4.14}, "agreement": "The slab's 3 methods with dispersion agree on the sign, and span 0.66 eV, or 14% of r²SCAN+rVV10's value."}], "states": [{"state": "the products on the surface", "energy_eV": -4.8, "height_of_its_Mo_above_the_undisturbed_layer's_highest_heavy_atom_Å": -1.6, "bonded_neighbours_Å": {"Mo139": "O140 2.03, Cl144 2.42, Cl143 2.44, Cl142 2.72, W84 2.46, W80 2.59, W81 3.03"}, "bader_charges_e": {"Mo139": 0.93}, "moments_muB": {"cell": 0.42, "Mo139": 0.36}, "work_function_eV": 3.58, "dipole_e_Å": 1.2}], "notes_on_the_results": {"doubts": ["The search moved inhibitors by up to 3.1 Å across the face, and the energies include that. No barrier to those moves was calculated, so the layer may block more than this shows.", "In the products on the surface, 1 of the layer's groups had risen over 1.5 Å from the face. Its energy includes that, but no barrier to it was calculated."]}}], "not_searched": ["No further reaction was searched, since in the learned potential the precursor reacts freely with the face itself."], "rates": {"celsius": [250, 400, 550], "gas_pressure_Pa": 10, "log10_collisions_with_a_site_per_second": [4.2, 4.1, 4.1], "reactions": [{"equation": "MoOCl₄ → MoOCl₃* + Cl*, where the product has changes beyond this equation (1 more Cl parted from the Mo and 1 Si–O bond formed with an inhibitor's Si)"}, {"equation": "MoOCl₄ → its products* (Mo–Cl parted)", "note": "No barrier was found on the path to its product, so its rate is an upper limit.", "vibrations": "estimated", "log10_rate_per_site_per_second_if_it_were_the_only_reaction": {"r²SCAN+rVV10": [4.2, 4.1, 4.1], "rev-vdW-DF2": [4.2, 4.1, 4.1], "optB88-vdW": [4.2, 4.1, 4.1], "spread": [0.0, 0.0, 0.0]}}]}}, "on_the_layer_with_one_molecule_missing": {"the_layer_alone": {"room_above_the_roomiest_site_Å": 4.9, "work_function_eV": 3.68, "dipole_e_Å": 1.12}, "binding": {"value": {"quantity": "adsorption energy of the whole precursor, which is negative where it binds", "eV": {"r²SCAN+rVV10": -6.07, "optB88-vdW": -5.33, "rev-vdW-DF2": -5.38}, "agreement": "The slab's 3 methods with dispersion agree on the sign, and span 0.74 eV, or 12% of r²SCAN+rVV10's value."}, "held_by": "bonding of its Mo to the face's W, bonding of its O to the face's W and bonding of its Cl to the face's W", "shortest_distances_Å": {"its O to the face's W": 2.02, "its Mo to the face's W": 2.61}, "height_of_its_Mo_above_the_undisturbed_layer's_highest_heavy_atom_Å": -1.5, "bader_charge_of_the_bound_molecule_e": -2.46, "notes": ["In optB88-vdW the atoms' moments differ much from r²SCAN+rVV10's in the bound precursor.", "In rev-vdW-DF2 the atoms' moments differ much from r²SCAN+rVV10's in the bound precursor."]}, "reactions": [{"sort": "scission of its Mo–Cl bond", "equation": "MoOCl₄ → MoOCl₃* + Cl*", "outcome": "The learned potential found no barrier to the change of bonds, and DFT didn't test that.", "values": [{"quantity": "reaction energy with all the products on the surface, from the layer and the gas apart", "eV": {"r²SCAN+rVV10": -7.24, "optB88-vdW": -6.51, "rev-vdW-DF2": -6.55}, "agreement": "The slab's 3 methods with dispersion agree on the sign, and span 0.73 eV, or 10% of r²SCAN+rVV10's value."}], "states": [{"state": "the products on the surface", "energy_eV": -7.24, "lengths_Å": {"Mo112–Cl114": 4.9, "Mo112–W83": 4.42, "Cl114–W83": 2.6}, "height_of_its_Mo_above_the_undisturbed_layer's_highest_heavy_atom_Å": -1.5, "bonded_neighbours_Å": {"W83": "Cl114 2.60, 10 W at 2.66 to 3.17", "Mo112": "O113 1.97, Cl117 2.43, Cl116 2.48, Cl115 2.51, W84 2.59, W81 2.69, W64 2.89, W80 2.92", "Cl114": "W67 2.52, W66 2.58, W83 2.60"}, "bader_charges_e": {"W83": 0.09, "Mo112": 1.01, "Cl114": -0.65}, "moments_muB": {"cell": 0.46, "W83": 0.0, "Mo112": 0.54, "Cl114": 0.0}, "work_function_eV": 3.77, "dipole_e_Å": 1.05}], "positions_Å": {"the products on the surface": "W64 -3.72 15.32 12.73; W66 -0.59 8.17 12.65; W67 -0.73 10.93 12.56; W68 -0.98 13.68 12.66; W80 -5.93 11.49 12.93; W81 -6.24 14.26 12.70; W83 -3.28 9.77 12.62; W84 -3.41 12.55 12.59; Mo112 -4.64 13.43 14.70; O113 -5.55 11.69 14.79; Cl114 -1.55 9.62 14.56; Cl115 -2.20 12.83 14.88; Cl116 -3.66 15.64 15.24; Cl117 -6.77 14.49 15.17"}}, {"sort": "the reaction of a pose as DFT relaxed it", "equation": "MoOCl₄ → its products* (Mo–Cl parted)", "outcome": "A pose that the learned potential had reached from the gas, with springs keeping the precursor whole, reacted as DFT relaxed it. No barrier before that pose was searched for.", "values": [{"quantity": "reaction energy with all the products on the surface, from the layer and the gas apart", "eV": {"r²SCAN+rVV10": -7.72, "optB88-vdW": -6.98, "rev-vdW-DF2": -7.01}, "agreement": "The slab's 3 methods with dispersion agree on the sign, and span 0.74 eV, or 10% of r²SCAN+rVV10's value."}], "states": [{"state": "the products on the surface", "energy_eV": -7.72, "height_of_its_Mo_above_the_undisturbed_layer's_highest_heavy_atom_Å": -1.5, "bonded_neighbours_Å": {"Mo112": "O113 1.88, Cl114 2.35, Cl117 2.46, W82 2.44, W81 2.86, W64 2.88, W65 3.05"}, "bader_charges_e": {"Mo112": 1.09}, "work_function_eV": 4.17, "dipole_e_Å": 0.72}]}], "not_searched": ["No further reaction was searched, since in the learned potential the precursor reacts freely with the face itself."], "note_on_the_rates": "The bound precursor hardly leaves at these temperatures, so its metal is taken up however slowly it then reacts.", "rates": {"celsius": [250, 400, 550], "gas_pressure_Pa": 10, "log10_collisions_with_a_site_per_second": [4.2, 4.1, 4.1], "the_whole_molecule": {"vibrations": "estimated", "entropy_of_adsorption_J_per_mol_K_at_400_C_and_1_bar": -193, "desorption": {"log10_prefactor_per_second_at_400_C": 18.0, "arrhenius_activation_energy_eV_at_400_C": {"r²SCAN+rVV10": 5.94, "rev-vdW-DF2": 5.25, "optB88-vdW": 5.2}, "log10_rate_constant_per_second": {"r²SCAN+rVV10": [-39.3, -26.5, -18.4], "rev-vdW-DF2": [-32.6, -21.3, -14.2], "optB88-vdW": [-32.1, -20.9, -13.9], "spread": [7.2, 5.6, 4.5]}}, "log10_share_of_sites_taken_if_it_did_not_react": {"r²SCAN+rVV10": [0.0, 0.0, 0.0], "rev-vdW-DF2": [0.0, 0.0, 0.0], "optB88-vdW": [0.0, 0.0, 0.0], "spread": [0.0, 0.0, 0.0]}}, "reactions": [{"equation": "MoOCl₄ → MoOCl₃* + Cl*", "note": "No barrier was found on the path to its product, so its rate is an upper limit.", "vibrations": "from the clean face and estimated", "log10_chance_that_a_colliding_molecule_reacts_before_it_leaves": {"r²SCAN+rVV10": [0.0, 0.0, 0.0], "rev-vdW-DF2": [0.0, 0.0, 0.0], "optB88-vdW": [0.0, 0.0, 0.0], "spread": [0.0, 0.0, 0.0]}, "log10_rate_per_site_per_second_if_it_were_the_only_reaction": {"r²SCAN+rVV10": [4.2, 4.1, 4.1], "rev-vdW-DF2": [4.2, 4.1, 4.1], "optB88-vdW": [4.2, 4.1, 4.1], "spread": [0.0, 0.0, 0.0]}}, {"equation": "MoOCl₄ → its products* (Mo–Cl parted)", "note": "No barrier was found on the path to its product, so its rate is an upper limit.", "vibrations": "estimated", "log10_rate_per_site_per_second_if_it_were_the_only_reaction": {"r²SCAN+rVV10": [4.2, 4.1, 4.1], "rev-vdW-DF2": [4.2, 4.1, 4.1], "optB88-vdW": [4.2, 4.1, 4.1], "spread": [0.0, 0.0, 0.0]}}]}}, "run_times": ["annealing of the layer with the learned potential PET-MAD and D3(BJ), 2 runs (111 to 138 atoms): 245 to 352 s each on 16 vCPUs (AMD EPYC).", "search for the precursor's poses on the layer with the learned potential PET-MAD and D3(BJ), 2 runs (117 to 144 atoms): 455 to 571 s each on 16 vCPUs (AMD EPYC, Intel Xeon).", "search for the precursor's reaction in the layer with the learned potential PET-MAD and D3(BJ), 2 runs (117 to 144 atoms): 1,153 to 3,745 s each on 16 vCPUs (AMD EPYC).", "r²SCAN+rVV10 relaxation of a molecule in the DFT code, with the learned potential PET-MAD choosing the steps (6 atoms): 19 s on 8 vCPUs (AMD EPYC).", "r²SCAN+rVV10 single point of a molecule in the DFT code, with a search for lower electronic states (6 atoms): 23 s on 8 vCPUs (AMD EPYC).", "r²SCAN+rVV10 relaxation, with the learned potential PET-MAD choosing the steps, 10 runs (111 to 144 atoms): 84 to 2,946 s each on 16 vCPUs (AMD EPYC, Intel Xeon).", "anneals by molecular dynamics, and relaxations with a learned potential, and not DFT, 3 runs (117 to 144 atoms): 66 to 206 s each on one shared H100.", "r²SCAN+rVV10 single point, with a search for lower electronic states, 9 runs (111 to 144 atoms): 1,060 to 4,299 s each on 16 vCPUs (AMD EPYC, Intel Xeon).", "r²SCAN+rVV10 relaxation, with the learned potential PET-MAD choosing the steps, 2 runs (117 to 144 atoms): 1,450 to 1,802 s each on 32 vCPUs (Intel Xeon).", "r²SCAN+rVV10 single point, with a search for lower electronic states, 3 runs (117 to 144 atoms): 327 to 542 s each on 32 vCPUs (AMD EPYC).", "r²SCAN+rVV10 search for a saddle in the DFT code, with the learned potential PET-MAD choosing the steps, 2 runs (144 atoms): 635 to 1,534 s each on 16 vCPUs (AMD EPYC).", "r²SCAN+rVV10 search for a saddle in the DFT code, with the learned potential PET-MAD choosing the steps (144 atoms): 2,354 s on 32 vCPUs (Intel Xeon).", "rev-vdW-DF2 single point, with a search for lower electronic states, 4 runs (111 to 144 atoms): 352 to 829 s each on 16 vCPUs (AMD EPYC, Intel Xeon).", "optB88-vdW single point, with a search for lower electronic states, 4 runs (111 to 144 atoms): 594 to 974 s each on 16 vCPUs (Intel Xeon).", "rev-vdW-DF2 single point of a molecule in the DFT code, with a search for lower electronic states (6 atoms): 56 s on 8 vCPUs (Intel Xeon).", "optB88-vdW single point of a molecule in the DFT code, with a search for lower electronic states (6 atoms): 19 s on 8 vCPUs (AMD EPYC).", "rev-vdW-DF2 single point, with a search for lower electronic states, 4 runs (117 to 144 atoms): 229 to 590 s each on 32 vCPUs (AMD EPYC, Intel Xeon).", "optB88-vdW single point, with a search for lower electronic states, 4 runs (117 to 144 atoms): 209 to 346 s each on 32 vCPUs (AMD EPYC, Intel Xeon)."]}